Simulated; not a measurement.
{"title": "Later ligand exchange, on hydroxylated monoclinic ZrO₂(-111), with 4.5 bridging OH per nm²: first HfCl₄ binds at O–H and loses Cl as HCl; and in this step the grafted group loses Cl as HCl to another O–H", "sort": "later ligand exchange", "process": "Steps of this sort occur in a precursor's half-cycle of atomic layer deposition. These molecules and this surface are one of many combinations that were calculated for comparison, and need not be a working process.", "equation": "O–H* + O–HfCl₃* → (O)₂HfCl₂* + HCl", "notation": "A star marks what is bound to the surface. The atoms before a grafted atom count the surface's hydrogens that its ligands have taken, and it may be bonded to more.", "surface": "hydroxylated monoclinic ZrO₂(-111), with 4.5 bridging OH per nm², carrying the product of O–H* + HfCl₄ → O–HfCl₃* + HCl. Its Hf atom is bonded to two O and one OH of the face's own", "molecules": ["HfCl₄, hafnium tetrachloride", "HCl, hydrogen chloride"], "series": [{"series": "on several surfaces: first HfCl₄ binds at X–H and loses Cl as HCl; and in this step the grafted group loses Cl as HCl to another X–H", "what_changes": "the surface", "here": "hydroxylated monoclinic ZrO₂(-111), with 4.5 bridging OH per nm²"}, {"series": "on hydroxylated monoclinic ZrO₂(-111), with 4.5 bridging OH per nm²: first MCl₄ binds at O–H and loses Cl as HCl; and in this step the grafted group loses Cl as HCl to another O–H", "what_changes": "the central atom M", "here": "Hf"}, {"series": "on hydroxylated monoclinic ZrO₂(-111), with 4.5 bridging OH per nm²: first HfL₄ binds at O–H and loses L as HL; and in this step the grafted group loses L as HL to another O–H", "what_changes": "the ligand L", "here": "Cl"}, {"series": "on hydroxylated monoclinic ZrO₂(-111), with 4.5 bridging OH per nm²: HfCl₄ loses one Cl after another, the first as it arrives from the gas", "what_changes": "the number of ligands already lost", "here": 1}], "method": {"slab": "The slab was cut from the bulk crystal, with 3 trilayers, of which the lowest is held. Water was split on it, at places that were sought with the learned potential PET-MAD and ranked in r²SCAN+rVV10. Its back has the same ending, which is held too. The cell has r²SCAN+rVV10's own lattice constants. Every OH bridges two Zr, whereas half of those on the like face of HfO₂ are terminal, so the two differ in their sites as well as their cation. For this record DFT relaxed all but the 45 held atoms of the slab's 129 (HfZr₃₆H₁₁O₇₈Cl₃), in a periodic cell of 11.97 by 12.18 Å at 114° (1.33 nm²) that is 25 Å high.", "dft": "Plane-wave PAW DFT in our DFT code, with a cutoff of 540 eV (around which the plane waves fade out), the Γ point alone, Gaussian smearing of 0.01 eV and a dipole correction. Each gas is one molecule in a box, at the same cutoff. Structures were converged on r²SCAN+rVV10's own forces, to 0.03 eV/Å unless a doubt says otherwise, by our optimiser, in which a learned potential only chooses the next point. Each energy is then a single point with a search for lower electronic states, magnetic ones included. The values in HSE06-D3(BJ), rev-vdW-DF2, RPBE and ωB97M-V are such single points on r²SCAN+rVV10's structures, and not those methods' own minima or saddles. RPBE has no dispersion term, so can put a state that dispersion binds, as it does a large adsorbed molecule, far too high.", "search": "Paths were searched with the potential PET-MAD (PET-MAD-S 1.6, learned from r²SCAN without spin), with D3(BJ) added. From 21 choices of reacting atoms it relaxed 194 poses with the bonds half made, tried to climb from 33 of them to saddles, and drove the bonds from 20 other starts, and found 16 paths, repeats included. The choices were of these sorts: at an OH bonded to one Hf and two Zr, with that group's own hydrogen; at an OH bonded to two Zr, with that group's own hydrogen; at an O atom bonded to three Zr, with the proton of a neighbour, an OH bonded to two Zr; with the proton of an OH bonded to two Zr, the Hf keeping the bonds that it has. A second learned potential made 151 further searches for saddles. 5 of the lowest paths were then tried in DFT. The record gives one that runs downhill from the gas if there is one, and otherwise the lowest, preferring those without side reactions. Each saddle has a negative curvature in DFT, and was followed down on both sides. A lower path, or another reaction altogether, may exist.", "zero_point_terms": "They are harmonic, from the vibrations of 10 atoms at and around the reacting bonds, with all the others held. Each is for r²SCAN+rVV10's own states, and needn't suit a method whose value is between others.", "warnings": "The optimiser's points go through the program's interface for dynamics, which can warn of a trajectory's energy whenever the search jumps to an unrelated structure. A real change of electronic state at a given structure shows against its single point, and is then listed as a doubt."}, "known_errors": ["This sort of step missed our check against measurements. Against 4 measured apparent activation energies, of silanes with silica's OH and of water with Al–CH₃, with zero-point terms added, r²SCAN+rVV10 was off by 0.27 eV on average (31% of their mean size), and too low in 2. On the same structures the error was 0.26 eV (30%) in HSE06-D3(BJ), 0.28 eV (33%) in rev-vdW-DF2, 0.48 eV (56%) in RPBE. Of 5 differences over 0.3 eV between those cases, r²SCAN+rVV10 had the right sign in 3, and was off by 0.45 eV (55%) on average. One reference was measured in supercritical CO₂, and one is our slope through two measured rates. No barrier of a metal precursor, or on a nitride, was checked. As a rough test of energies, one molecule's ligand exchanges in r²SCAN+rVV10 released this share of a whole cycle's measured heat, which includes the film's condensation: 72% for Al₂O₃.", "In 97 random steps of this kind, searched with one potential, a second search with twice the tries found a path more than 0.1 eV lower, or one with no barrier, in 16, where barriers averaged 0.9 eV. Three slower ones hadn't ended, and neither search can find a mechanism that wasn't among its routes.", "On our structures, mostly of non-metals, VASP's single points repeated 133 of r²SCAN+rVV10's barriers to 0.008 eV on average (1% of their mean size), and 159 reaction energies to 0.012 eV (1%). A finer k-mesh moved such values by under 0.01 eV on average (under 1%), and by 0.17 eV at most.", "Energies are electronic ones, extrapolated to no smearing, with no zero-point, thermal or entropy terms and no spin–orbit coupling. They hold for this slab and coverage, and the slab's size wasn't varied for this case."], "doubts": ["Some of these results are doubtful; see the notes after them."], "reacting_bonds": {"site_and_mechanism": "at an OH bonded to one Hf and two Zr, with that group's own hydrogen", "bonds_to_form": ["H121–Cl128"], "bonds_to_break": ["O115–H121"], "bonds_free_to_break_or_stay": ["Hf126–Cl128"]}, "outcome": "One saddle was found on the path. The path's largest rise is from the surface before the step to the products apart.", "values": [{"quantity": "barrier", "definition": "The energy of the saddle less that of the surface before the step.", "eV": {"r²SCAN+rVV10": 1.63, "HSE06-D3(BJ)": 1.68, "rev-vdW-DF2": 1.52, "RPBE": 1.53, "ωB97M-V": 1.7}, "agreement": "The slab's 4 methods with dispersion span 0.18 eV, or 11% of r²SCAN+rVV10's value.", "zero_point_term_to_add_eV": {"r²SCAN+rVV10": -0.12}}, {"quantity": "reverse barrier", "definition": "The energy of the saddle less that of the path's end.", "eV": {"r²SCAN+rVV10": 0.09, "HSE06-D3(BJ)": 0.05, "rev-vdW-DF2": 0.1, "RPBE": 0.16, "ωB97M-V": -0.02}, "agreement": "The slab's 4 methods with dispersion lie on both sides of zero, and span 0.12 eV.", "zero_point_term_to_add_eV": {"r²SCAN+rVV10": 0.01}}, {"quantity": "largest rise", "definition": "Each method's own largest rise from one state to a later one, between the reactants and the products, among the states that it calculated. In r²SCAN+rVV10 it's from the surface before the step to the products apart.", "eV": {"r²SCAN+rVV10": 2.21, "HSE06-D3(BJ)": 2.24, "rev-vdW-DF2": 2.0, "RPBE": 1.65, "ωB97M-V": 2.27}, "agreement": "The slab's 4 methods with dispersion span 0.27 eV, or 12% of r²SCAN+rVV10's value.", "zero_point_term_to_add_eV": {"r²SCAN+rVV10": -0.16}}, {"quantity": "reaction energy", "definition": "The energy of the products apart less that of the surface before the step. It's negative where the step releases energy. The surface after was relaxed from this path's end, and may not be in its lowest form.", "eV": {"r²SCAN+rVV10": 2.21, "HSE06-D3(BJ)": 2.24, "rev-vdW-DF2": 2.0, "RPBE": 1.65, "ωB97M-V": 2.27}, "agreement": "The slab's 4 methods with dispersion agree on the sign, and span 0.27 eV, or 12% of r²SCAN+rVV10's value. RPBE, without dispersion, has the same sign as r²SCAN+rVV10.", "zero_point_term_to_add_eV": {"r²SCAN+rVV10": -0.16}}, {"quantity": "reaction energy to the lowest product found", "definition": "The same equation's energy, to the lowest product of a separate search over sites and conformers, which a learned potential proposed and DFT relaxed. No path to that product was calculated. This case's series take this value. Its route or site, before it relaxed: at an OH bonded to two Zr, with that group's own hydrogen. In it Zr105 is bonded to O118, O110, O84, O112, O85, O108 and O115; O118 is bonded to Zr105 and Hf126; Hf126 is bonded to O119, O118, O110, O115, Cl128 and Cl129.", "eV": {"r²SCAN+rVV10": 1.98, "HSE06-D3(BJ)": 1.92, "rev-vdW-DF2": 1.74, "RPBE": 0.91, "ωB97M-V": 2.06}, "agreement": "The slab's 4 methods with dispersion agree on the sign, and span 0.32 eV, or 16% of r²SCAN+rVV10's value. RPBE, without dispersion, has the same sign as r²SCAN+rVV10."}, {"quantity": "reaction energy before anything leaves", "definition": "The energy of the path's end less that of the surface before the step.", "eV": {"r²SCAN+rVV10": 1.54, "HSE06-D3(BJ)": 1.63, "rev-vdW-DF2": 1.41, "RPBE": 1.37, "ωB97M-V": 1.71}, "agreement": "The slab's 4 methods with dispersion agree on the sign, and span 0.30 eV, or 19% of r²SCAN+rVV10's value. RPBE, without dispersion, has the same sign as r²SCAN+rVV10.", "zero_point_term_to_add_eV": {"r²SCAN+rVV10": -0.13}}, {"quantity": "desorption energy of what leaves", "definition": "The energy of the products apart less that of the path's end. It includes the surface's relaxation afterwards, and no barrier to it was searched for.", "eV": {"r²SCAN+rVV10": 0.67, "HSE06-D3(BJ)": 0.61, "rev-vdW-DF2": 0.58, "RPBE": 0.28, "ωB97M-V": 0.56}, "agreement": "The slab's 4 methods with dispersion agree on the sign, and span 0.11 eV, or 16% of r²SCAN+rVV10's value. RPBE, without dispersion, has the same sign as r²SCAN+rVV10.", "zero_point_term_to_add_eV": {"r²SCAN+rVV10": -0.03}}], "rate_constants": {"about": "log₁₀ of rates in s⁻¹ over one saddle at one site, by harmonic transition-state theory. Each takes its method's energies, and r²SCAN+rVV10's quantum vibrations of the atoms that the zero-point terms cover, with those under 50 cm⁻¹ raised to that. The spread is that of the methods with dispersion. It isn't the whole error, since tunnelling, other paths, anharmonic motion and the other atoms' entropy are left out. None is given where a barrier is too low for the theory, or from a molecule that the method binds by under 3kT. They haven't been checked against measurements, and aren't rates of growth or etching.", "tables": [{"of": "From the surface before the step over the saddle. The products lie above this saddle, so the whole step can be far slower.", "rates": [{"celsius": 100, "log10_per_second": {"r²SCAN+rVV10": -7.2, "HSE06-D3(BJ)": -7.9, "rev-vdW-DF2": -5.7, "RPBE": -5.8, "ωB97M-V": -8.1}, "spread_in_decades": 2.4}, {"celsius": 200, "log10_per_second": {"r²SCAN+rVV10": -2.8, "HSE06-D3(BJ)": -3.3, "rev-vdW-DF2": -1.6, "RPBE": -1.7, "ωB97M-V": -3.5}, "spread_in_decades": 1.9}, {"celsius": 300, "log10_per_second": {"r²SCAN+rVV10": 0.1, "HSE06-D3(BJ)": -0.4, "rev-vdW-DF2": 1.1, "RPBE": 1.0, "ωB97M-V": -0.5}, "spread_in_decades": 1.6}, {"celsius": 400, "log10_per_second": {"r²SCAN+rVV10": 2.1, "HSE06-D3(BJ)": 1.7, "rev-vdW-DF2": 3.0, "RPBE": 2.9, "ωB97M-V": 1.6}, "spread_in_decades": 1.4}]}, {"of": "Backwards from the path's end over the saddle. The molecule can desorb instead, so this doesn't rank gases by how readily they react.", "rates": [{"celsius": 100, "log10_per_second": {"r²SCAN+rVV10": 11.4, "HSE06-D3(BJ)": 11.9, "rev-vdW-DF2": 11.2, "RPBE": 10.5, "ωB97M-V": null}}, {"celsius": 200, "log10_per_second": {"r²SCAN+rVV10": 11.8, "HSE06-D3(BJ)": null, "rev-vdW-DF2": 11.6, "RPBE": 11.0, "ωB97M-V": null}}, {"celsius": 300, "log10_per_second": {"r²SCAN+rVV10": 12.0, "HSE06-D3(BJ)": null, "rev-vdW-DF2": 11.9, "RPBE": 11.4, "ωB97M-V": null}}, {"celsius": 400, "log10_per_second": {"r²SCAN+rVV10": 12.2, "HSE06-D3(BJ)": null, "rev-vdW-DF2": 12.1, "RPBE": 11.6, "ωB97M-V": null}}]}]}, "states": {"about": "All of these are r²SCAN+rVV10's, unless a key names another method. An atom's number is its place in the cell, and a bonded neighbour is any atom within about 1.3 times the sum of the covalent radii, which at a saddle can be a mere contact. Energies count from the surface before the step, with any arriving gas far away. An imaginary wavenumber is from DFT's curvature along a direction that the optimiser's model gave, so its size is a lower limit. Stiff vibrations are the harmonic ones above 1300 cm⁻¹, of the atoms around the reacting bonds alone. A slab's gap and edges are those of the whole thin slab at its k-points, surface states and underside included, so they aren't the material's own. Where a molecule has no bound empty level, its LUMO is a state of its box. The dipole is the whole cell's, and is positive where its positive end is on top.", "in_order": [{"state": "the surface before the step", "is": "a minimum", "energy_eV": 0.0, "lengths_Å": {"H121–Cl128": 2.94, "O115–H121": 0.97, "Hf126–Cl128": 2.39}, "stiff_vibrations_per_cm": [3753], "bonded_neighbours_Å": {"O115": "H121 0.97, Hf126 2.29, Zr92 2.30, Zr105 2.41", "H121": "O115 0.97", "Hf126": "O119 1.89, O110 2.10, O115 2.29, Cl128 2.39, Cl129 2.50, Cl127 2.63", "Cl128": "Hf126 2.39"}, "bader_charges_e": {"O115": -1.3, "H121": 0.59, "Hf126": 2.55, "Cl128": -0.69}, "gap_eV": {"r²SCAN+rVV10": 4.38, "HSE06-D3(BJ)": 5.45}, "band_edges_from_the_vacuum_eV": {"r²SCAN+rVV10": {"highest_filled": -7.58, "lowest_empty": -3.2}, "HSE06-D3(BJ)": {"highest_filled": -8.25, "lowest_empty": -2.8}}, "dipole_e_Å": -0.81}, {"state": "the path's start", "is": "a minimum", "energy_eV": 0.0, "lengths_Å": {"H121–Cl128": 2.95, "O115–H121": 0.97, "Hf126–Cl128": 2.39}}, {"state": "the saddle", "is": "a saddle", "energy_eV": 1.63, "lengths_Å": {"H121–Cl128": 1.3, "O115–H121": 2.4, "Hf126–Cl128": 2.81}, "angles_deg": {"O115–H121–Cl128": 113, "Hf126–Cl128–H121": 76}, "imaginary_wavenumber_per_cm": 228, "stiff_vibrations_per_cm": [2782], "bonded_neighbours_Å": {"O115": "Hf126 2.06, Zr92 2.14, Zr105 2.28", "H121": "Cl128 1.30", "Hf126": "O119 1.88, O110 1.99, O115 2.06, Cl129 2.55, Cl127 2.59, Cl128 2.81", "Cl128": "H121 1.30, Hf126 2.81"}, "bader_charges_e": {"O115": -1.34, "H121": 0.36, "Hf126": 2.52, "Cl128": -0.33}, "gap_eV": {"r²SCAN+rVV10": 4.44, "HSE06-D3(BJ)": 5.54}, "dipole_e_Å": -0.21}, {"state": "the path's end", "is": "a minimum", "energy_eV": 1.54, "lengths_Å": {"H121–Cl128": 1.37, "O115–H121": 3.17, "Hf126–Cl128": 2.72}, "stiff_vibrations_per_cm": [1940], "bonded_neighbours_Å": {"O115": "Hf126 2.03, Zr92 2.15, Zr105 2.26", "H121": "Cl128 1.37", "Hf126": "O119 1.86, O110 2.01, O115 2.03, Cl129 2.55, Cl127 2.70, Cl128 2.72", "Cl128": "H121 1.37, Hf126 2.72"}, "bader_charges_e": {"O115": -1.33, "H121": 0.39, "Hf126": 2.52, "Cl128": -0.44}, "gap_eV": {"r²SCAN+rVV10": 4.43, "HSE06-D3(BJ)": 5.51}, "dipole_e_Å": -0.28}, {"state": "the surface after the step", "is": "a minimum", "bonded_neighbours_Å": {"O115": "Hf126 2.03, Zr92 2.13, Zr105 2.28", "Hf126": "O119 1.88, O110 1.96, O115 2.03, Cl127 2.54, Cl129 2.57"}, "bader_charges_e": {"O115": -1.33, "Hf126": 2.5}, "gap_eV": {"r²SCAN+rVV10": 4.44, "HSE06-D3(BJ)": 5.52}, "band_edges_from_the_vacuum_eV": {"r²SCAN+rVV10": {"highest_filled": -7.0, "lowest_empty": -2.57}, "HSE06-D3(BJ)": {"highest_filled": -7.69, "lowest_empty": -2.17}}, "dipole_e_Å": -0.35}, {"state": "the leaving gas", "is": "a molecule of HCl", "lengths_Å": {"H121–Cl128": 1.28}, "stiff_vibrations_per_cm": [2971], "bonded_neighbours_Å": {"H121": "Cl128 1.28", "Cl128": "H121 1.28"}, "bader_charges_e": {"H121": 0.29, "Cl128": -0.29}, "homo_lumo_gap_eV": {"r²SCAN+rVV10": 7.77, "HSE06-D3(BJ)": 8.29}}]}, "structures": {"about": "Positions in Å of the reacting groups and the atoms that hold them, with the vacuum along +z. The slab is periodic in its plane, so two bonded atoms may be printed a cell apart. The minima and saddles are r²SCAN+rVV10's.", "the path's start": "Zr92 2.24 9.22 14.00; Zr105 -0.72 10.92 14.72; O110 0.84 12.51 14.88; O115 1.30 10.24 15.84; O119 2.89 13.18 16.33; H121 1.14 9.59 16.54; Hf126 1.34 12.27 16.90; Cl127 -0.97 11.12 17.41; Cl128 2.25 11.14 18.80; Cl129 0.12 14.42 17.24", "the saddle": "Zr92 2.18 9.27 14.09; Zr105 -0.73 10.84 14.71; O110 0.84 12.57 14.80; O115 1.22 10.25 15.74; O119 2.93 12.90 16.34; H121 1.51 9.66 18.05; Hf126 1.28 12.08 16.67; Cl127 -0.94 11.08 17.57; Cl128 2.36 10.43 18.67; Cl129 0.19 14.32 17.22", "the path's end": "Zr92 2.18 9.27 14.10; Zr105 -0.71 10.85 14.68; O110 0.84 12.59 14.80; O115 1.20 10.26 15.74; O119 2.95 12.84 16.34; H121 0.48 10.75 18.79; Hf126 1.30 12.06 16.68; Cl127 -1.02 11.06 17.65; Cl128 1.79 10.97 19.13; Cl129 0.19 14.29 17.23"}, "notes_on_the_results": {"doubts": ["At the saddle none of the step's own bonds is clearly forming or breaking: each is either well beyond a bond's length or little changed by the unstable mode, in which H121 moves most. So it's either a very loose saddle or that of another motion on the way, such as a group's turning. Values that rest on it are this path's, and a better path may lie lower."]}, "run_times": ["search for the lowest product with the learned potential PET-MAD and D3(BJ), 2 runs (129 to 131 atoms): 421 to 455 s each on 16 vCPUs (AMD EPYC).", "first guesses at the step's saddles with the learned potential PET-MAD and D3(BJ), 2 runs (129 to 131 atoms): 304 to 862 s each on 16 vCPUs (AMD EPYC, Intel Xeon).", "relaxations with a learned potential, and not DFT, 2 runs (127 to 129 atoms): 17 to 60 s each on one shared H100.", "checks of the proposed structures with the learned potential PET-MAD and D3(BJ), 3 runs (129 to 131 atoms): 36 to 333 s each on 8 vCPUs (AMD EPYC, Intel Xeon).", "r²SCAN+rVV10 relaxation in our DFT code, with the learned potential PET-MAD choosing the steps, 9 runs (126 to 129 atoms): 38 to 97 s each on 16 vCPUs (AMD EPYC, Intel Xeon).", "r²SCAN+rVV10 single point in our DFT code, with a search for lower electronic states, 14 runs (126 to 129 atoms): 76 to 207 s each on 16 vCPUs (AMD EPYC, Intel Xeon).", "r²SCAN+rVV10 relaxation of a molecule in our DFT code, with the learned potential PET-MAD choosing the steps, 2 runs (2 to 5 atoms): 17 to 19 s each on 8 vCPUs (AMD EPYC).", "r²SCAN+rVV10 single point of a molecule in our DFT code, with a search for lower electronic states, 2 runs (2 to 5 atoms): 24 to 31 s each on 8 vCPUs (AMD EPYC).", "search for the step's paths with the learned potential PET-MAD and D3(BJ) (129 atoms): 5,860 s on 16 vCPUs (AMD EPYC).", "searches for saddles and their ends with a learned potential, and not DFT, 3 runs (129 atoms): 26 to 495 s each on one shared H100.", "turning groups about their bonds, with no energies: 3 s on 4 vCPUs (Intel Xeon).", "r²SCAN+rVV10 search for saddles and their ends in our DFT code, with the learned potential PET-MAD choosing the steps (129 atoms): 775 s on 16 vCPUs (AMD EPYC).", "rev-vdW-DF2 single point in our DFT code, with a search for lower electronic states, 2 runs (127 to 129 atoms): 83 to 166 s each on 16 vCPUs (AMD EPYC 9755, Intel Xeon).", "RPBE single point in our DFT code, with a search for lower electronic states, 2 runs (127 to 129 atoms): 40 to 103 s each on 16 vCPUs (AMD EPYC 9R45, Intel Xeon).", "HSE06-D3(BJ) single point in our DFT code, with a search for lower electronic states (127 atoms): 18 s on one H100.", "ωB97M-V single point in our DFT code, with a search for lower electronic states (127 atoms): 2,603 s on 16 vCPUs (Intel Xeon).", "rev-vdW-DF2 single point of a molecule in our DFT code, with a search for lower electronic states (2 atoms): 19 s on 8 vCPUs (AMD EPYC).", "RPBE single point of a molecule in our DFT code, with a search for lower electronic states (2 atoms): 11 s on 8 vCPUs (AMD EPYC).", "HSE06-D3(BJ) single point of a molecule in our DFT code, with a search for lower electronic states (2 atoms): 17 s on 8 vCPUs (AMD EPYC).", "ωB97M-V single point of a molecule in our DFT code, with a search for lower electronic states (2 atoms): 47 s on 8 vCPUs (AMD EPYC).", "HSE06-D3(BJ) single point in our DFT code, with a search for lower electronic states (129 atoms): 1,274 s on 16 vCPUs (Intel Xeon).", "ωB97M-V single point in our DFT code, with a search for lower electronic states (129 atoms): 46 s on one H100.", "rev-vdW-DF2 single points on 3 structures in our DFT code, with a search for lower electronic states (129 atoms): 480 s on 16 vCPUs (Intel Xeon).", "RPBE single points on 3 structures in our DFT code, with a search for lower electronic states (129 atoms): 370 s on 16 vCPUs (Intel Xeon).", "HSE06-D3(BJ) single points on 3 structures in our DFT code, with a search for lower electronic states (129 atoms): 1,195 s on 16 vCPUs (AMD EPYC).", "ωB97M-V single points on 3 structures in our DFT code, with a search for lower electronic states (129 atoms): 136 s on one H100.", "r²SCAN+rVV10 force constants by finite differences in our DFT code, 4 runs (127 to 129 atoms): 511 to 1,149 s each on 16 vCPUs (AMD EPYC, Intel Xeon).", "r²SCAN+rVV10 force constants by finite differences in our DFT code (2 atoms): 42 s on 8 vCPUs (AMD EPYC)."]}